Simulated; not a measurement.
{"formula": "Y6Ir2In", "space_group": "Immm", "property": "plasma frequency and Fermi velocity", "method": {"name": "r²SCAN", "program": "The DFT code and BoltzTraP2 26.3.1", "known_error": "In our tests on 28 metals, its plasma frequencies missed the measured ones by 13% in the median and were mostly too high, most of all in the magnets Fe and FeSn, at 1.7 and 2.6 times the measured."}, "notes": ["BoltzTraP2 interpolated the bands from 1530 irreducible k-points. The sums over the Fermi surface are at 300 K, without spin–orbit coupling. The plasma frequency is Drude's, unscreened. All electrons are taken to have one mean free path λ, which isn't calculated. Correlations that make electrons heavier are left out."], "values": {"plasma_frequency_eV": 1.62, "rms_fermi_velocity_1e5_m_per_s": 1.94, "resistivity_times_mean_free_path_1e-16_ohm_m2": 40.1, "lowest_plasma_frequency_eV": 1.51, "highest_plasma_frequency_eV": 1.78, "resistivity_times_mean_free_path_along_best_axis_1e-16_ohm_m2": 32.8, "resistivity_times_mean_free_path_along_worst_axis_1e-16_ohm_m2": 47.1}, "structure": {"cell": {"a": 9.466, "b": 9.687, "c": 10.352}, "sites": [["Y", "8l", 0, 0.2959, 0.2382], ["Y", "8m", 0.1891, 0, 0.17], ["Y", "8n", 0.285, 0.3179, 0], ["Ir", "4g", 0, 0.1677, 0], ["Ir", "4i", 0, 0, 0.3727], ["In", "2b", 0, 0.5, 0.5], ["In", "2d", 0.5, 0, 0.5]], "relaxed_in": "r²SCAN", "starting_structure": "a calculated one from the Alexandria database"}, "ground_state": {"method": "r²SCAN", "program": "dft", "energy_above_hull_meV_per_atom": 19, "magnetic_order": "none"}, "notes_on_the_results": {"notes": ["The plasma frequency is 1.78 eV along a, 1.55 along c and 1.51 along b, with a root mean square of 1.62. On their own k-mesh, these sums have 0.70 states per eV and atom at the Fermi level.", "The resistivity times λ is 32.8 × 10⁻¹⁶ Ω m² along a, 43.2 along c and 47.1 along b, with a harmonic mean of 40.1."]}, "run_times": {"this_property": ["r²SCAN single point with band energies, 10 runs (18 atoms, 96 k-points): from 19 s (bands at 38 k-points) to 1.7 min (bands at 765 k-points) on 16 vCPUs (AMD EPYC), summing to 9.8 min.", "BoltzTraP2, band interpolation and Boltzmann transport, 5 runs (18 atoms, 10 bands): from 2 s (38 irreducible k-points) to 14 s (1,530 irreducible k-points) on 4 vCPUs (Intel Xeon), summing to 25 s.", "Together these used 2.6 vCPU-hours."]}}